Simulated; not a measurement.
{"step": "N2H4* → 2 NH2*", "covered_by": "Cl*, 6 in the cell, or 5.6 a nm²", "face": "Rh(211)", "about": "Part of a network of reactions for the thermal atomic layer deposition of Rh on itself. The slab was cut from the crystal at rev-vdW-DF2's lattice (a = 3.811 Å), and is 8.4 Å thick, with its lowest 50% of atoms held. It has (111) terraces three atoms wide, between (100) steps. In rev-vdW-DF2's tests of this slab with Cl, CO and an adatom, a finer k-mesh than the energies' moved an energy of adsorption by up to 0.02 eV (1.3%), a wider cell (where the site was the same) by 0.006 eV (0.4%), and more held layers by 0.03 eV (1.7%), where the percentages are of those energies' mean size. The clean slab has no moment in rev-vdW-DF2, but r²SCAN+rVV10 has a magnetic state that is 2 meV an atom lower, which isn't used.", "method": "Plane-wave PAW DFT in our DFT code. rev-vdW-DF2 made the structures and vibrations, from starts that learned potentials proposed, and r²SCAN+rVV10, optB88-vdW and RPBE are single points on those structures. optB88-vdW is close kin to rev-vdW-DF2, so their agreement shows little. RPBE has no dispersion, so it binds large fragments too weakly, to the slab and to each other. A star marks what is adsorbed. Energies are electronic, with no zero-point energy unless they say so. PET-MAD ran with D3 dispersion. The slab is Rh72, with its lowest 36 atoms held, in a cell of 1.07 nm² by 25 Å, with a dipole correction. Its k-mesh is 2×2 shifted for structures and 3×3 for energies, which are extrapolated from a Gaussian smearing of 0.2 eV. Each energy had a search for lower electronic states. rev-vdW-DF2's also tested for a magnet, and the other methods have spin only where it found one. In a bond or a structure the slab's atoms are marked (s) and the layer's (l), and z is from the slab's highest atom under the layer alone. Atoms count as bonded within 1.22 times the sum of their covalent radii plus 0.1 Å, and hollows of different stacking aren't told apart. Wavenumbers are with the slab held still, so by the reduced mass the stretch of a bond to one of its atoms is too low, by up to about half where that atom is much the lighter. The layer is held still too, so the stretch of a heavy atom's bond to one of its light atoms can be several times too low. The layer's copies are spectators, and whatever the equation names is added to them. Every structure has that same count, which stay whole on the slab but are arranged anew, and its energy is taken against the layer alone, as its own search arranged it, which needn't be the lowest way. What is added can squeeze the spectators into the rest of a small cell, which can cost more than on a wide face at this coverage. Only a metal atom that is added, bare or in a complex, may bond to spectators, and not if one of its ligands is their like. Any other bond to one counts as another species, and so as another step. Whether such a layer would form, or last at a process's temperature, isn't tested here. Each reactant and product is at its lowest found, in a cell of its own with the whole layer.", "the_layer_alone_in_rev-vdW-DF2": {"copies_by_their_bonds": {"Cl to 3 Rh": 3, "Cl to 2 Rh": 3}}, "search": "The learned potential PET-MAD began 18 scans and 40 guesses with the bonds half made, tried tops in 112 further arrangements of the spectators, and refined the lowest. DFT tried 3 of its lowest paths, and a lower one may exist. Moves between sites, of the spectators too, are taken to be faster than the step.", "known_errors": ["Against 15 barriers of small molecules on Ru, Rh, Ir and NiAl, derived from measurements (three are those of functionals that match molecular beams, one of them RPBE), the mean absolute error was 0.41 eV (46% of the mean size) in rev-vdW-DF2, 0.50 (55%) in r²SCAN+rVV10, 0.35 (39%) in optB88-vdW and 0.16 (18%) in RPBE. On average rev-vdW-DF2 put the 7 from the gas 0.56 eV (77%) too low, the 5 splittings on the surface 0.29 eV (31%) too low and the 3 recombinations 0.28 eV (22%) too high. In rev-vdW-DF2, 29 differences between them of over 0.2 eV (0.87 on average) were 58% off, and 86% had the right sign. So rev-vdW-DF2 missed our pass mark (0.2 eV and 25%, with differences under 50% off and 85% right in sign). RPBE met it. Trends between faces are barely tested. No measured case had a halogen, a precursor or a large ligand, or was on Mo or a silicide.", "That check is of clean faces. Among spectators only two values were checked, water's binding among O on Ru and CO's barrier to burning among O on Rh (with 0.44 of a layer, against the measured 0.5), and the mean absolute error was 0.18 eV (20% of the mean size) in rev-vdW-DF2, 0.33 (37%) in r²SCAN+rVV10, 0.18 (21%) in optB88-vdW and 0.27 (30%) in RPBE. These are too few for a pass.", "A lower arrangement may exist. A fragment that is no step's reactant has seldom had such a start.", "Of 161 random states and tops on covered faces, a search twice as long from another seed found one lower by over 0.1 eV for 29 (18%), by 1.12 eV at most, and only a higher one for 25. It found one for 1 of the 2 that had none.", "In 14 random cases with no spin in the narrower cells, VASP's r²SCAN+rVV10 gave the saddles' heights over their two ends within 0.008 eV of this program's on average (1.0% of their mean size), and 0.04 eV at worst."], "outcome": "The top is a saddle that was converged on DFT's forces, with a negative curvature along its mode. DFT relaxations from its two sides gave the structures before and after it. Those could stop at 0.05 eV/Å, so either may be a shelf and no true minimum.", "top_above_the_reactants_eV": {"covered": {"rev-vdW-DF2": 0.82, "r²SCAN+rVV10": 0.9, "optB88-vdW": 0.78, "RPBE": 0.89, "range": "0.12 eV, 14% of their mean size (0.12 eV without RPBE)"}, "clean": {"rev-vdW-DF2": 0.36, "r²SCAN+rVV10": 0.46, "optB88-vdW": 0.32, "RPBE": 0.26}}, "top_above_the_free_molecule_eV": {"covered": {"rev-vdW-DF2": -1.04, "r²SCAN+rVV10": -1.12, "optB88-vdW": -1.14, "RPBE": -0.11, "range": "1.03 eV, 121% of their mean size (0.10 eV without RPBE)", "signs": "agree"}, "clean": {"rev-vdW-DF2": -1.43, "r²SCAN+rVV10": -1.52, "optB88-vdW": -1.44, "RPBE": -0.67}}, "top_above_the_products_eV": {"covered": {"rev-vdW-DF2": 1.68, "r²SCAN+rVV10": 2.03, "optB88-vdW": 1.57, "RPBE": 1.38, "range": "0.65 eV, 39% of their mean size (0.46 eV without RPBE)"}, "clean": {"rev-vdW-DF2": 2.46, "r²SCAN+rVV10": 2.69, "optB88-vdW": 2.44, "RPBE": 2.39}}, "reaction_energy_eV": {"covered": {"rev-vdW-DF2": -0.86, "r²SCAN+rVV10": -1.13, "optB88-vdW": -0.79, "RPBE": -0.49, "range": "0.64 eV, 78% of their mean size (0.34 eV without RPBE)", "signs": "agree"}, "clean": {"rev-vdW-DF2": -2.1, "r²SCAN+rVV10": -2.23, "optB88-vdW": -2.12, "RPBE": -2.12}}, "rise_of_the_top_from_the_clean_face_eV": {"rev-vdW-DF2": 0.39, "r²SCAN+rVV10": 0.39, "optB88-vdW": 0.3, "RPBE": 0.56, "range": "0.26 eV, 63% of their mean size (0.09 eV without RPBE)", "signs": "agree"}, "rates": {"about": "By transition-state theory, at kT/h over the highest in free energy of the top and the two sides, with no tunnelling, diffusion or count of equivalent paths. Where two fragments meet, a constant is per site, and is to be multiplied by both coverages. The adsorbate's atoms vibrate harmonically on a rigid slab, with imaginary modes and those under 50 cm⁻¹ raised to that, which understates the entropy of what is loosely bound. They leave out the layer's own vibrations and the entropy of its arrangements.", "°C": [200, 300, 400], "forward": {"rev-vdW-DF2_zero_point_change_to_the_top_eV": -0.21, "rev-vdW-DF2_prefactor_over_the_top_at_300_°C_per_s": "5.9e+13", "log10_rate_constant_per_s": {"rev-vdW-DF2": [7.1, 8.4, 9.4], "r²SCAN+rVV10": [6.2, 7.7, 8.7], "optB88-vdW": [7.5, 8.7, 9.6], "RPBE": [6.3, 7.7, 8.8], "range": [1.3, 1.0, 0.9], "range_without_RPBE": [1.3, 1.0, 0.9]}}, "backward": {"rev-vdW-DF2_zero_point_change_to_the_top_eV": -0.13, "rev-vdW-DF2_prefactor_over_the_top_at_300_°C_per_s": "5.1e+13", "log10_rate_constant_per_s": {"rev-vdW-DF2": [-3.0, 0.1, 2.2], "r²SCAN+rVV10": [-6.7, -3.0, -0.4], "optB88-vdW": [-1.8, 1.0, 3.0], "RPBE": [0.2, 2.7, 4.4], "range": [6.9, 5.7, 4.8], "range_without_RPBE": [4.9, 4.0, 3.4]}}, "from_the_gas": {"about": "Of an ideal gas that is trapped at every collision, and then either leaves or takes this step, on 15 sites a nm². It assumes a free way to where the path begins, which may be a ready hole in the layer, so the real chance may be orders of magnitude lower.", "collisions_per_site_and_s_at_10_Pa": [14000.0, 13000.0, 12000.0], "log10_chance_per_collision_if_the_way_in_is_free": {"rev-vdW-DF2": [0.0, 0.0, 0.0], "r²SCAN+rVV10": [0.0, 0.0, 0.0], "optB88-vdW": [0.0, 0.0, 0.0], "RPBE": [-1.9, -2.1, -2.2], "range": [1.9, 2.1, 2.2], "range_without_RPBE": [0.0, 0.0, 0.0]}}}, "in_rev-vdW-DF2": {"apart": {"N2H4*": "N to 1 Rh (×2)", "NH2*": "N to 2 Rh"}, "along_the_path": {"before": {"eV_against_the_top_on_the_structures_mesh": -0.83, "parting_N1–N4_Å": 1.47, "bonded": "N to 1 Rh (×2)"}, "top": {"eV_against_the_top_on_the_structures_mesh": 0.0, "parting_N1–N4_Å": 2.57, "bonded": "N to 1 Rh (×2)"}, "after": {"eV_against_the_top_on_the_structures_mesh": -1.12, "parting_N1–N4_Å": 4.71, "bonded": "N to 2 Rh (×2)"}}, "at_the_top": {"bonds_to_the_slab_Å": {"N1–Rh(s)": [1.92], "N4–Rh(s)": [1.91]}, "own_bonds_Å": {"N1–H2": 1.02, "N1–H3": 1.02, "N4–H5": 1.03, "N4–H6": 1.02}, "bader_charge_e": -0.18, "bader_charges_e": {"N1": -0.89, "H2": 0.39, "H3": 0.41, "N4": -0.89, "H5": 0.41, "H6": 0.4}, "work_function_eV": {"the_layer_alone": 5.68, "with_it": 5.53}, "wavenumbers_cm-1": "99i 142 164 199 296 367 425 506 531 558 701 741 1443 1456 3278 3336 3424 3468", "to_the_nearest_spectators_Å": ["H5–Cl(l) 2.42", "H6–Cl(l) 2.49", "H3–Cl(l) 3.01"], "structure_Å": "N1 0.00 0.00 1.18; H2 0.45 0.51 1.94; H3 -0.54 -0.81 1.49; N4 -2.02 1.58 1.16; H5 -2.61 0.79 1.46; H6 -1.65 2.14 1.93; Rh(s) 0.36 0.37 -0.68; Rh(s) -1.72 2.06 -0.66; Cl(l) -3.16 -1.48 2.12; Cl(l) 0.13 3.88 1.95; Cl(l) 0.27 -3.71 1.62"}}, "doubts": ["The barrier to getting through the layer from the gas has no estimate here, and may be what limits this step."], "run_times": ["a search for a fragment's layers with the learned potential PET-MAD (90 atoms): 3,252 s on 16 vCPUs (AMD EPYC).", "anneals by molecular dynamics, and relaxations with a learned potential, and not DFT (78 atoms): 102 s on one shared H100.", "relaxations with a learned potential, and not DFT (78 atoms): 1 s on one shared H100.", "rev-vdW-DF2 relaxation of a slab in our DFT code, 4 runs (78 atoms): 85 to 139 s each on 16 vCPUs (AMD EPYC).", "rev-vdW-DF2 single point on a slab in our DFT code, with a search for lower electronic states, 3 runs (78 to 84 atoms): 26 to 354 s each on 16 vCPUs (AMD EPYC).", "a search for a fragment's poses with the learned potential PET-MAD (78 atoms): 161 s on 16 vCPUs (AMD EPYC).", "a search for a step's saddles with the learned potential PET-MAD, 2 runs (78 to 84 atoms): 1,011 to 1,629 s each on 16 vCPUs (AMD EPYC).", "a search for a fragment's poses among spectators with the learned potential PET-MAD (84 atoms): 508 s on 16 vCPUs (Intel Xeon).", "rev-vdW-DF2 search for a saddle and its ends in our DFT code, with the learned potential PET-MAD choosing the steps (84 atoms): 1,023 s on 16 vCPUs (AMD EPYC).", "r²SCAN+rVV10 single point on a slab in our DFT code, with a search for lower electronic states, 2 runs (78 to 84 atoms): 249 to 437 s each on 16 vCPUs (AMD EPYC, Intel Xeon).", "optB88-vdW single point on a slab in our DFT code, with a search for lower electronic states, 2 runs (78 to 84 atoms): 63 to 74 s each on 16 vCPUs (AMD EPYC).", "RPBE single point on a slab in our DFT code, with a search for lower electronic states, 2 runs (78 to 84 atoms): 60 to 117 s each on 16 vCPUs (AMD EPYC).", "rev-vdW-DF2 force constants of an adsorbate by finite differences in our DFT code (84 atoms): 874 s on 16 vCPUs (Intel Xeon)."]}